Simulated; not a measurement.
{"material": "ZnO with S on 8.33% of the anion sites, stress-free", "series": ["ZnO with n S on anion sites, in a cell of 48 formula units, stress-free: the number n changes"], "method": "Plane-wave PAW DFT in our DFT code, with static nuclei, in a neutral periodic cell of 48 formula units, Zn48O44S4. Structures were searched with the learned potential PET-MAD, which also proposed the steps, and relaxed on r²SCAN+rVV10's forces at the k-point (¼, ¼, ¼). Values in r²SCAN, PBEsol and LDA are each relaxed again in that functional, on its own lattice, and HSE06's are single points on the r²SCAN+rVV10 structures. Energies, gaps and charges are taken on four k-points that include Γ, after a search for lower electronic states, which also tries spin in the main method, and in the others if the gap is narrow. A gap is between the last filled and the first empty level there, a defect's included. The smooth cutoff is centred at 570 eV, or 510 eV in HSE06. The cell's size and c/a are free, and it keeps its hexagonal or cubic shape. Coordinations are Hoppe's effective ones, with their weighted bond lengths. PET-MAD tried each compensating vacancy or guest anion on each site in turn, separately in each stress-free phase. The layered structure is the wurtzite's own cell, relaxed with each column's mean buckling held at zero, so it needn't be a minimum. Two cells' levels are lined up by the mean electrostatic potential at their O atoms. There is no vibrational, surface or interface energy.", "known_errors": ["The checks against measurements give mean differences, for r²SCAN+rVV10 unless another method is named. Our marks were set beforehand. A value's is in brackets, and changes between compositions or stresses have to be within 50% of their size, with 80% going the right way.", "The lattice constant a, against AlScN and GaScN films: 0.8% off on 13 values (mark 1%); the changes are 31% off; 9 of 9 go the right way. This met our marks.", "The ratio c/a, against AlScN, AlBN, GaScN and ZnMgO films: 0.9% off on 20 values (mark 1.5%); the changes are 33% off; 12 of 12 go the right way. This met our marks.", "The HSE06 gap, against AlScN, AlBN, AlYN and ZnMgO films: 12% off on 13 values (mark 10%); the changes are 39% off; 7 of 8 go the right way. This missed our marks.", "The dopant's share past which rock salt is lower than wurtzite, against where it first appears in films: 33% off on 4 values (mark 25%). This missed our marks. It's 49% against 35 to 40% in AlScN, 37% against 58% in ZnMgO, and 19% against 30% in AlCrN.", "Other dopants weren't checked, nor the effects of vacancies or strain.", "VASP's r²SCAN+rVV10 differs by 1% on 7 energies (of 339 meV per formula unit on average).", "In undoped crystals, on 33 energies (of 350 meV per formula unit on average), the differences from the RPA are 3% for r²SCAN+rVV10, 5% for r²SCAN, 9% for PBEsol, 6% for LDA and 4% for HSE06.", "A doped cell's stress-free phases are searched twice, the second time harder. So a lower form may remain.", "Another quasi-random arrangement of the dopants changed 36 energies between phases by 5% on average, and 27 meV per formula unit at most."], "energy_over_the_wurtzite_phase_meV_per_formula_unit": {"layered hexagonal (held flat)": {"r²SCAN+rVV10": 151.5, "r²SCAN": 159.9, "PBEsol": 156.0, "LDA": 162.5, "HSE06": 171.1, "methods_agree_on_the_sign": "yes"}, "rock salt": {"r²SCAN+rVV10": 229.9, "r²SCAN": 280.1, "PBEsol": 283.5, "LDA": 281.6, "HSE06": 332.7, "methods_agree_on_the_sign": "yes"}, "zinc blende": {"r²SCAN+rVV10": 18.4, "r²SCAN": 18.9, "PBEsol": 15.7, "LDA": 14.7, "HSE06": 23.8, "methods_agree_on_the_sign": "yes"}}, "lowest_of_these": {"r²SCAN+rVV10": "wurtzite", "r²SCAN": "wurtzite", "PBEsol": "wurtzite", "LDA": "wurtzite", "HSE06": "wurtzite"}, "changes": {"from": "ZnO, stress-free", "the layered hexagonal (held flat) phase's energy over the wurtzite phase's, in meV per formula unit": {"r²SCAN+rVV10": 43.9, "r²SCAN": 41.1, "PBEsol": 34.3, "LDA": 38.1, "HSE06": 39.9, "methods_agree_on_the_sign": "yes"}, "the rock salt phase's energy over the wurtzite phase's, in meV per formula unit": {"r²SCAN+rVV10": 78.2, "r²SCAN": 74.2, "PBEsol": 59.3, "LDA": 64.9, "HSE06": 69.3, "methods_agree_on_the_sign": "yes"}, "the zinc blende phase's energy over the wurtzite phase's, in meV per formula unit": {"r²SCAN+rVV10": 1.0, "r²SCAN": 0.9, "PBEsol": 1.7, "LDA": 1.5, "HSE06": 0.9, "methods_agree_on_the_sign": "too close to tell"}, "the wurtzite phase's gap, in eV": {"r²SCAN+rVV10": 0.09, "r²SCAN": 0.08, "PBEsol": 0.07, "LDA": 0.06, "HSE06": -0.06, "methods_agree_on_the_sign": "no"}, "the wurtzite phase's last filled and first empty levels, in eV": {"HSE06": [0.17, 0.11]}}, "phases": {"wurtzite": {"search": "PET-MAD relaxed 251 starts, of which 251 kept this phase, and r²SCAN+rVV10 refined 18.", "r²SCAN+rVV10": {"a_A": 3.268, "c_A": 5.278, "c_over_a": 1.615, "mean_u": 0.3788, "least_and_most_buckling_of_a_column_A": [0.33, 0.69], "volume_per_cation_site_A3": 24.41, "by_element": {"Zn": {"coordination": 3.8, "bond_A": 1.982, "bader_charge_e": 1.26}, "O": {"coordination": 4.0, "bond_A": 1.973, "bader_charge_e": -1.29}, "S": {"coordination": 4.0, "bond_A": 2.277, "bader_charge_e": -1.01}}}, "r²SCAN": {"a_A": 3.279, "c_A": 5.294}, "PBEsol": {"a_A": 3.272, "c_A": 5.291}, "LDA": {"a_A": 3.23, "c_A": 5.23}, "gap_eV": {"r²SCAN+rVV10": 1.3, "r²SCAN": 1.34, "PBEsol": 0.79, "LDA": 0.87, "HSE06": 2.51}, "lowest_sites_found": [{"what": "S", "bonded_sites": ["Zn", "Zn", "Zn", "Zn"]}, {"what": "S", "bonded_sites": ["Zn", "Zn", "Zn", "Zn"]}, {"what": "S", "bonded_sites": ["Zn", "Zn", "Zn", "Zn"]}, {"what": "S", "bonded_sites": ["Zn", "Zn", "Zn", "Zn"]}]}, "layered hexagonal (held flat)": {"r²SCAN+rVV10": {"a_A": 3.445, "c_A": 4.598, "c_over_a": 1.335, "mean_u": 0.5, "least_and_most_buckling_of_a_column_A": [0.0, 0.0], "volume_per_cation_site_A3": 23.62, "by_element": {"Zn": {"coordination": 4.0, "bond_A": 2.026, "bader_charge_e": 1.28}, "O": {"coordination": 4.0, "bond_A": 2.011, "bader_charge_e": -1.31}, "S": {"coordination": 5.0, "bond_A": 2.281, "bader_charge_e": -1.01}}}, "r²SCAN": {"a_A": 3.45, "c_A": 4.632}, "PBEsol": {"a_A": 3.442, "c_A": 4.636}, "LDA": {"a_A": 3.404, "c_A": 4.564}, "gap_eV": {"r²SCAN+rVV10": 1.43, "r²SCAN": 1.47, "PBEsol": 0.93, "LDA": 1.01, "HSE06": 2.5}, "last_filled_and_first_empty_levels'_shifts_from_the_wurtzite_phase_eV": {"HSE06": [0.04, 0.02]}}, "rock salt": {"search": "PET-MAD relaxed 251 starts, of which 251 kept this phase, and r²SCAN+rVV10 refined 18.", "r²SCAN+rVV10": {"a_A": 4.337, "volume_per_cation_site_A3": 20.39, "by_element": {"Zn": {"coordination": 5.6, "bond_A": 2.14, "bader_charge_e": 1.31}, "O": {"coordination": 5.7, "bond_A": 2.13, "bader_charge_e": -1.33}, "S": {"coordination": 5.9, "bond_A": 2.357, "bader_charge_e": -1.03}}}, "r²SCAN": {"a_A": 4.355}, "PBEsol": {"a_A": 4.345}, "LDA": {"a_A": 4.292}, "gap_eV": {"r²SCAN+rVV10": 1.32, "r²SCAN": 1.33, "PBEsol": 0.66, "LDA": 0.82, "HSE06": 2.26}, "last_filled_and_first_empty_levels'_shifts_from_the_wurtzite_phase_eV": {"HSE06": [0.44, 0.19]}, "lowest_sites_found": [{"what": "S", "bonded_sites": ["Zn", "Zn", "Zn", "Zn", "Zn", "Zn"]}, {"what": "S", "bonded_sites": ["Zn", "Zn", "Zn", "Zn", "Zn", "Zn"]}, {"what": "S", "bonded_sites": ["Zn", "Zn", "Zn", "Zn", "Zn", "Zn"]}, {"what": "S", "bonded_sites": ["Zn", "Zn", "Zn", "Zn", "Zn", "Zn"]}]}, "zinc blende": {"search": "PET-MAD relaxed 251 starts, of which 251 kept this phase, and r²SCAN+rVV10 refined 18.", "r²SCAN+rVV10": {"a_A": 4.603, "volume_per_cation_site_A3": 24.38, "by_element": {"Zn": {"coordination": 3.9, "bond_A": 1.983, "bader_charge_e": 1.25}, "O": {"coordination": 4.0, "bond_A": 1.973, "bader_charge_e": -1.28}, "S": {"coordination": 4.0, "bond_A": 2.261, "bader_charge_e": -0.99}}}, "r²SCAN": {"a_A": 4.617}, "PBEsol": {"a_A": 4.61}, "LDA": {"a_A": 4.553}, "gap_eV": {"r²SCAN+rVV10": 1.08, "r²SCAN": 1.12, "PBEsol": 0.58, "LDA": 0.65, "HSE06": 2.19}, "last_filled_and_first_empty_levels'_shifts_from_the_wurtzite_phase_eV": {"HSE06": [0.19, -0.13]}, "lowest_sites_found": [{"what": "S", "bonded_sites": ["Zn", "Zn", "Zn", "Zn"]}, {"what": "S", "bonded_sites": ["Zn", "Zn", "Zn", "Zn"]}, {"what": "S", "bonded_sites": ["Zn", "Zn", "Zn", "Zn"]}, {"what": "S", "bonded_sites": ["Zn", "Zn", "Zn", "Zn"]}]}}, "r²SCAN+rVV10_structure_of_the_wurtzite_phase": {"cell_A": [[9.805, 0.0, 0.0], [0.0, 11.322, 0.0], [0.0, 0.0, 10.555]], "fractional_positions": {"Zn": "0.0005 0.9901 0.0031; 0.1649 0.2509 0.9661; 0.9795 0.1505 0.2521; 0.1682 0.4419 0.2520; 0.0005 0.9901 0.5031; 0.1649 0.2509 0.4662; 0.9795 0.1505 0.7521; 0.1682 0.4419 0.7520; 0.0205 0.5162 0.0019; 0.1719 0.7554 0.0043; 0.9995 0.6765 0.2530; 0.1688 0.9186 0.2529; 0.0205 0.5162 0.5019; 0.1719 0.7554 0.5043; 0.9995 0.6765 0.7530; 0.1688 0.9186 0.7529; 0.3343 0.0022 0.0028; 0.5015 0.2505 0.0018; 0.3542 0.1564 0.2520; 0.4985 0.4162 0.2518; 0.3343 0.0022 0.5028; 0.5015 0.2505 0.5018; 0.3542 0.1564 0.7520; 0.4985 0.4162 0.7518; 0.3357 0.5041 0.0041; 0.4972 0.7535 0.0044; 0.3359 0.6732 0.2542; 0.5028 0.9131 0.2544; 0.3357 0.5041 0.5041; 0.4972 0.7535 0.5044; 0.3359 0.6732 0.7542; 0.5028 0.9131 0.7544; 0.6641 0.9935 0.0043; 0.8317 0.2248 0.0021; 0.6643 0.1626 0.2541; 0.8351 0.4158 0.2162; 0.6641 0.9935 0.5043; 0.8317 0.2248 0.5021; 0.6643 0.1626 0.7541; 0.8351 0.4158 0.7162; 0.6458 0.5102 0.0021; 0.8312 0.7481 0.0029; 0.6657 0.6645 0.2529; 0.8281 0.9112 0.2543; 0.6458 0.5102 0.5021; 0.8312 0.7481 0.5029; 0.6657 0.6645 0.7529; 0.8281 0.9112 0.7543", "O": "0.9957 0.9875 0.1906; 0.9983 0.1524 0.4369; 0.1742 0.4252 0.4365; 0.9957 0.9875 0.6906; 0.9983 0.1524 0.9369; 0.1742 0.4252 0.9365; 0.0017 0.5143 0.1867; 0.1693 0.7528 0.1919; 0.0043 0.6792 0.4405; 0.1706 0.9187 0.4407; 0.0017 0.5143 0.6867; 0.1693 0.7528 0.6919; 0.0043 0.6792 0.9405; 0.1706 0.9187 0.9407; 0.3383 0.9937 0.1904; 0.5072 0.2514 0.1895; 0.3399 0.1646 0.4374; 0.4928 0.4153 0.4395; 0.3383 0.9937 0.6904; 0.5072 0.2514 0.6895; 0.3399 0.1646 0.9374; 0.4928 0.4153 0.9395; 0.3401 0.5096 0.1907; 0.5025 0.7502 0.1914; 0.3339 0.6695 0.4420; 0.4976 0.9164 0.4414; 0.3401 0.5096 0.6907; 0.5025 0.7502 0.6914; 0.3339 0.6695 0.9420; 0.4976 0.9164 0.9414; 0.6661 0.9971 0.1920; 0.8258 0.2415 0.1866; 0.6599 0.1571 0.4408; 0.6661 0.9971 0.6920; 0.8258 0.2415 0.6866; 0.6599 0.1571 0.9408; 0.6601 0.5020 0.1874; 0.8294 0.7480 0.1907; 0.6617 0.6730 0.4404; 0.8307 0.9139 0.4420; 0.6601 0.5020 0.6874; 0.8294 0.7480 0.6907; 0.6617 0.6730 0.9404; 0.8307 0.9139 0.9420", "S": "0.1645 0.2518 0.1846; 0.1646 0.2518 0.6846; 0.8354 0.4148 0.4347; 0.8354 0.4148 0.9347"}}, "run_times": ["one phase's search with PET-MAD, and its r²SCAN+rVV10 relaxations in our DFT code, 6 runs (96 atoms): 444 to 2,416 s each on 8 vCPUs (AMD EPYC, AMD EPYC 9755).", "one route's r²SCAN+rVV10 relaxations and elastic bands in our DFT code, with starts and steps from PET-MAD (96 atoms): 698 s on 8 vCPUs (AMD EPYC 9755).", "r²SCAN+rVV10 single points in our DFT code, with a search for lower electronic states and Bader charges (96 atoms): 560 s on 8 vCPUs (AMD EPYC 9755).", "the phases, bands and saddle relaxed again in r²SCAN, in our DFT code, with steps from PET-MAD (96 atoms): 779 s on 8 vCPUs (AMD EPYC 9755).", "r²SCAN single points in our DFT code, with a search for lower electronic states (96 atoms): 163 s on 8 vCPUs (AMD EPYC 9755).", "the phases, bands and saddle relaxed again in PBEsol, in our DFT code, with steps from PET-MAD (96 atoms): 293 s on 8 vCPUs (AMD EPYC 9755).", "PBEsol single points in our DFT code, with a search for lower electronic states (96 atoms): 328 s on 8 vCPUs (AMD EPYC 9755).", "the phases, bands and saddle relaxed again in LDA, in our DFT code, with steps from PET-MAD (96 atoms): 470 s on 8 vCPUs (AMD EPYC 9755).", "LDA single points in our DFT code, with a search for lower electronic states (96 atoms): 184 s on 8 vCPUs (AMD EPYC 9755).", "HSE06 single points in our DFT code, with a search for lower electronic states (96 atoms): 56 s on one H100."]}